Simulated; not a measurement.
{"formula": "BaMg3(P2O7)2", "space_group": "P2_1/c", "property": "band gap", "method": {"name": "HSE06, without phonons or spin–orbit coupling, but for the values that name the coupling", "program": "dft"}, "notes": ["HSE06's band edges were sought on its k-mesh, at points where the ground state's bands lie at or near their edges, and where its own levels pointed to a narrower gap. So a place that symmetry doesn't fix is usually taken from those bands, and is only rough.", "Coordinates of k are in the reciprocal axes of the conventional cell."], "values": {"band_gap_eV": 7.29, "gap_type": "indirect", "valence_top_at": "near k = (0.22, 0, −0.45)", "conduction_bottom_at": "Γ", "least_direct_gap_eV": 7.32, "least_direct_gap_at": "Γ", "band_gap_with_spin_orbit_eV": 7.29}, "structure": {"cell": {"a": 7.595, "b": 7.795, "c": 9.628, "beta": 112.9}, "sites": [["Ba", "2a", 0, 0, 0], ["Mg", "2b", 0.5, 0, 0], ["Mg", "4e", 0.3173, 0.1233, 0.4734], ["P", "4e", 0.1107, 0.0511, 0.6984], ["P", "4e", 0.3968, 0.7023, 0.1955], ["O", "4e", 0.091, 0.5145, 0.814], ["O", "4e", 0.1332, 0.1686, 0.5823], ["O", "4e", 0.1882, 0.635, 0.1763], ["O", "4e", 0.2374, 0.1121, 0.8595], ["O", "4e", 0.3601, 0.6274, 0.615], ["O", "4e", 0.4764, 0.5748, 0.1145], ["O", "4e", 0.4961, 0.2069, 0.1343]], "relaxed_in": "r²SCAN", "starting_structure": "a guess, made by putting other elements into another crystal's structure, and relaxing or resizing it with learned potentials"}, "ground_state": {"method": "r²SCAN", "program": "dft", "energy_above_hull_meV_per_atom": 0, "band_gap_eV": 6.14, "magnetic_order": "none"}, "notes_on_the_results": {"notes": ["Spin–orbit coupling doesn't change the gap in r²SCAN on this structure, and so is taken not to change HSE06's."], "on_the_method": {"known_error": "In our tests on 19 crystals other than halides to which it gave over 6 eV, HSE06 missed the measured gap, mostly an edge of absorption, by 0.65 eV on average, and was usually too narrow."}}, "run_times": {"this_property": ["HSE06 single point with band energies (44 atoms, 12 k-points, bands at 7 k-points): 41 s on 16 vCPUs (AMD EPYC).", "r²SCAN+SOC single point with band energies (44 atoms, 3×3×3 k-mesh, with a search for the band edges over many further k-points): 42 s on 16 vCPUs (AMD EPYC).", "Together these used 22 vCPU-minutes.", "Of these, the runs added for a study of the band edges with spin–orbit coupling (methods run: r²SCAN+SOC) used 11 vCPU-minutes.", "A calculation may also rest on runs that weren't added for it."]}}